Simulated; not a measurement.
{"formula": "ScInW2O8", "space_group": "P-3m1", "property": "surface energy and band edges", "of": {"face": "(1 0 -1 2)", "termination": "O, with O (out of ScInO2) at 0.88 Å, W at 1.41 Å, half a plane of O at 2.37 Å, O at 2.96 Å, ScInO (out of ScInO2) at 3.86 Å, W at 4.37 Å and 4 O at 5.35 Å beneath it as cut"}, "method": {"name": "r²SCAN+U (U = 3 eV on W) on a slab", "program": "dft"}, "notes": ["The cut isn't flat, but goes round some atoms.", "With a U, the d or f electrons at a face may have several states, and no other was sought.", "The slab is bare and stoichiometric. A learned potential (PET-OMat) chose its cut and starting positions, from which r²SCAN+U relaxed it, with its middle held.", "The values leave out spin–orbit coupling.", "The remaining notes are on the crystal's structure and ground state.", "In our tests on oxides, the gap in r²SCAN with a U missed measured ones by 0.5 eV on average, and was about as often too wide as too narrow."], "caution": "Some of these results are doubtful; see the notes after them.", "structure": {"cell": {"a": 5.839, "c": 7.306}, "sites": [["Sc", "1a", 0, 0, 0], ["In", "1b", 0, 0, 0.5], ["W", "2d", "1/3", "2/3", 0.2492], ["O", "2d", "1/3", "2/3", 0.4872], ["O", "6i", 0.1653, 0.8347, 0.1712]], "relaxed_in": "r²SCAN+U (U = 3 eV on W)", "starting_structure": "a calculated one from the Open Quantum Materials Database", "slab": {"atoms": 48, "thickness_A": 11.8, "surface_cell": {"a": 5.84, "b": 12.48, "gamma": 90.0}}}, "values": {"surface_energy_J_per_m2": null, "ionisation_energy_eV": null, "electron_affinity_eV": null}, "ground_state": {"method": "r²SCAN+U", "program": "dft", "energy_above_hull_meV_per_atom": 103, "magnetic_order": "none"}, "notes_on_the_results": {"notes": ["More than 3.5 Å below the face, neighbouring atoms move 1.1 Å against each other as the slab relaxes, so it may no longer be a piece of this crystal. So its figures are unreliable, and none is given as a value.", "The cut breaks 11.0 In–O (2.93 Å) and 2.7 Sc–O (2.09 Å) bonds per nm², besides 11.0 In–O (3.37 Å) contacts, for the two new faces together."], "on_the_method": {"known_error": "None applies, since it gives no value."}}, "run_times": {"this_property": ["The learned potential PET-OMat, first guess at the structure, which DFT may not use (12 atoms): 14 s on 4 vCPUs (AMD EPYC).", "The learned potential PET-OMat, screening and relaxations of candidate slabs, 3 runs (at most 128 atoms): from 2.0 min (1 face) to 17 min (12 faces) on 16 vCPUs (AMD EPYC), summing to 23 min.", "r²SCAN+U relaxation in a fixed cell, 7 runs (6 k-points, cell with vacuum): from 30 s (48 atoms, 6 steps) to 89 s (72 atoms, 10 steps) on 16 vCPUs (AMD EPYC), summing to 5.9 min.", "r²SCAN+U single point, 8 runs (cell with vacuum): from 20 s (48 atoms, 6 k-points) to 44 s (72 atoms, 8 k-points) on 16 vCPUs (AMD EPYC), summing to 3.6 min.", "r²SCAN+U single point, 5 runs: from 11 s (12 atoms, 72 k-points) to 35 s (48 atoms, 3 k-points, cell with vacuum) on 4 vCPUs (AMD EPYC), summing to 1.8 min.", "r²SCAN+U single point with band energies, 3 runs (72 atoms, 8 k-points, bands at 18 k-points, cell with vacuum): 64 to 84 s each on 16 vCPUs (AMD EPYC), summing to 3.8 min.", "r²SCAN+U single point with band energies (12 atoms, 36 k-points, bands at 1 k-point): 8 s on 4 vCPUs (AMD EPYC).", "HSE06 single point with band energies (12 atoms, 36 k-points, bands at 3 k-points): 17 s on 16 vCPUs (AMD EPYC).", "HSE06 single point, 3 runs (48 atoms, cell with vacuum): from 44 s (3 k-points) to 77 s (6 k-points) on 16 vCPUs (AMD EPYC), summing to 2.8 min.", "Together these used 11 vCPU-hours.", "These runs were for 4 cuts of its faces together."]}}